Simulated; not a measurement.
{"formula": "SrHg3", "space_group": "P6_3/mmc", "property": "optical response and colour of a metal", "method": {"name": "r²SCAN", "program": "dft", "known_error": "In our tests on 21 metals, its reflectance near 633 nm missed the measured one by 4 percentage points in the median, but by 19 to 28 in copper, TiN and AuAl₂, and in an earlier test by 38 in VN."}, "notes": ["The spectrum is that of independent particles, without local fields or spin–orbit coupling. The free electrons' damping isn't calculated, but taken as 0.1 eV. The transitions between bands are smeared by 0.1 eV, and their lifetimes, which would smooth peaks and dips, are left out.", "A reflectance is a flat surface's at normal incidence, and the colour is that of its mirror reflection in daylight. They and ε are means over polarisations. The film is free-standing and has that mean ε, and the sunlight is AM1.5G. The sphere is far smaller than the wavelength, and a value for a range is a mean over photon energy. The dip is the lowest clear local minimum from 390 to 750 nm, and its place is only rough.", "The lowest plasmon is taken as the first energy at which ε₁ rises through zero with an ε₂ under 2, or under 5 if that zero is sharp. The strongest peak of energy loss can lie far higher."], "values": {"unscreened_plasma_energy_of_free_electrons_eV": 5.26, "least_unscreened_plasma_energy_over_polarisations_eV": 4.93, "polarisation_of_plasmon_and_onset": "along c", "lowest_plasmon_eV": 6.65, "interband_onset_eV": null, "reflectance_percent": {"450 nm": 58, "550 nm": 46, "633 nm": 56, "650 nm": 57}, "permittivity_at_633_nm": {"ε1": -6.1, "ε2": 9.8}, "dip_in_reflectance": {"wavelength_nm": 550, "reflectance_percent": 46}, "interband_ε2": {"0.5 eV": 105, "0.75 eV": 37, "1 eV": 17, "1.25 eV": 11, "1.5 eV": 7.0, "2 eV": 9.2, "3 eV": 7.6, "5 eV": 3.4}, "plasmonic_quality_−ε1/ε2_at_633_nm": 0.62, "colour_CIELAB": {"L*": 77, "a*": 5, "b*": -7, "C*": 9}, "sunlight_absorbed_by_an_opaque_piece_percent": 31, "daylight_through_a_10_nm_film_percent": 38, "width_of_hyperbolic_range_eV": 0.0, "absorption_of_a_small_sphere_in_water_um2_per_um3": {"400 to 700 nm": 25, "700 to 1350 nm": 6.2}, "mean_interband_ε2_from_800_to_2500_nm": 28}, "structure": {"cell": {"a": 7.013, "c": 5.124}, "sites": [["Sr", "2c", "1/3", "2/3", 0.25], ["Hg", "6h", 0.8453, 0.6906, 0.25]], "relaxed_in": "r²SCAN", "starting_structure": "a calculated one from the Materials Project"}, "ground_state": {"method": "r²SCAN", "program": "dft", "energy_above_hull_meV_per_atom": 0, "magnetic_order": "none"}, "notes_on_the_results": {"notes": ["The free electrons' plasma energy is 5.26 eV (4.9 across c and 5.9 along c). The plasmon is given for light polarised along c, where the crystal conducts best. With the transitions between bands, the lowest plasmon lies at 6.65 eV, where that polarisation's ε₁ rises through zero and ε₂, with the free electrons' part, is 1.3. By axis, the lowest plasmons are: 6.75 eV (a zero at 2.16 eV is too damped) across c and 6.65 eV along c.", "Up to 8 eV, the mean ε₂ of the transitions between bands has a local peak of 14 at 2.4 eV. For light polarised along c, the ε₂ of the transitions between bands is already over 1 at 0.3 eV, the lowest energy that is looked at, so no onset is given. A clear window, in which it stays under 1 just above the plasmon, is looked for only where the plasmon lies under 5 eV.", "At 633 nm, by axis, ε is −2.9 + 8.5i across c and −12 + 12i along c. Depending on the polarisation, it reflects 48% across c and 70% along c, a contrast of 22 points.", "Between 0.5 and 5 eV, a small sphere of it in water absorbs with its most prominent peak at 2.16 eV, where its cross-section for each volume is 22 μm² per μm³ and ε is −0.09 + 9.0i for the polarisation that absorbs most. By 5 eV that cross-section has risen further, to 119. The sphere's plasmon needs ε₁ near −3.5 and a small ε₂.", "From 7.36 eV to 7.79 eV, ε₁ is negative for one polarisation and positive for another, and that is the widest of several such stretches. But to count as hyperbolic it has to be larger in size than ε₂ in both, and no such range is 0.05 eV wide. Within that stretch it comes nearest at 7.59 eV, where ε is 0.23 + 2.7i across c and −0.19 + 2.3i along c."]}, "run_times": {"this_property": ["r²SCAN single point with independent-particle optics (8 atoms, 324 k-points, 70 empty bands): 26 min on 4 vCPUs (AMD EPYC)."]}}